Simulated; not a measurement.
{"series": "decomposition of an adsorbed fragment, as the site changes (reaction: PH₂* → PH* + H*; crystal: Ge; face: (001)-2×1; cover of the other sites: none; other atom's group: H)", "what_changes": "the site", "about": "These values are gathered from the members' own records, and the series may have further members that aren't given here. A pair of members is compared in the methods that have both. The methods disagree on it if two put it in opposite orders, each by more than any stated margin, and it's otherwise too close to tell if one is within that margin. Signs are counted likewise. A percentage is null where the mean size is within the margin. Agreement between methods doesn't show that they're right.", "quantities": [{"quantity": "the barrier from the lowest earlier minimum on the surface to the saddle, in eV", "methods_and_checks": ["Plane-wave PAW DFT on slabs in the DFT code, with no zero-point terms. A learned potential proposed the structures, r²SCAN+rVV10 converged them, and any other method is a single point on those. This sort of step missed our check against measurements. Against a barrier that we estimated from the measured lifetime of SiH₃ on Si(001) and an assumed prefactor, with zero-point terms added and the lowest of our mechanisms, r²SCAN+rVV10 was 0.34 eV too low (36% of its size). On the same structures the error was 0.34 eV (37%) in HSE06-D3(BJ), 0.53 eV (56%) in rev-vdW-DF2, 0.40 eV (43%) in RPBE. RPBE has no dispersion term, so can put a state that dispersion binds, as it does a large adsorbed molecule, far too high. The methods' agreement is therefore also counted without it."], "members": [{"member": "at neighbouring atoms of two dimers in one row (Ge–PH₂ and Ge–H)", "r²SCAN+rVV10": 0.83, "HSE06-D3(BJ)": 0.95, "rev-vdW-DF2": 0.79, "RPBE": 0.87}, {"member": "at the two atoms of one dimer (Ge–PH₂ and Ge–H)", "note": "Its own record lists a doubt. In one of its states a bare dimer is flat, and the methods disagree on what that costs.", "r²SCAN+rVV10": 1.21, "HSE06-D3(BJ)": 1.38, "rev-vdW-DF2": 1.36, "RPBE": 1.4}], "agreement": {"margin": 0.03, "all methods but RPBE": {"on_each_member's_sign": {"agree": 2, "disagree": 0}, "on_each_pair's_order": {"agree": 1, "disagree": 0}}, "all methods": {"on_each_member's_sign": {"agree": 2, "disagree": 0}, "on_each_pair's_order": {"agree": 1, "disagree": 0}}, "HSE06-D3(BJ) against r²SCAN+rVV10": {"on_each_member's_sign": {"agree": 2, "disagree": 0}, "on_each_pair's_order": {"agree": 1, "disagree": 0}, "mean_difference": 0.145, "mean_absolute_difference_as_percent_of_the_mean_size": 14.2, "mean_absolute_difference_in_changes_between_members_as_percent_of_their_mean_size": 13.2}, "rev-vdW-DF2 against r²SCAN+rVV10": {"on_each_member's_sign": {"agree": 2, "disagree": 0}, "on_each_pair's_order": {"agree": 1, "disagree": 0}, "mean_difference": 0.055, "mean_absolute_difference_as_percent_of_the_mean_size": 9.3, "mean_absolute_difference_in_changes_between_members_as_percent_of_their_mean_size": 50.0}, "RPBE against r²SCAN+rVV10": {"on_each_member's_sign": {"agree": 2, "disagree": 0}, "on_each_pair's_order": {"agree": 1, "disagree": 0}, "mean_difference": 0.115, "mean_absolute_difference_as_percent_of_the_mean_size": 11.3, "mean_absolute_difference_in_changes_between_members_as_percent_of_their_mean_size": 39.5}}}, {"quantity": "the largest rise on the whole way from the reactants to the products, any desorption included, in eV", "methods_and_checks": ["Plane-wave PAW DFT on slabs in the DFT code, with no zero-point terms. A learned potential proposed the structures, r²SCAN+rVV10 converged them, and any other method is a single point on those. This sort of step missed our check against measurements. Against a barrier that we estimated from the measured lifetime of SiH₃ on Si(001) and an assumed prefactor, with zero-point terms added and the lowest of our mechanisms, r²SCAN+rVV10 was 0.34 eV too low (36% of its size). On the same structures the error was 0.34 eV (37%) in HSE06-D3(BJ), 0.53 eV (56%) in rev-vdW-DF2, 0.40 eV (43%) in RPBE. RPBE has no dispersion term, so can put a state that dispersion binds, as it does a large adsorbed molecule, far too high. The methods' agreement is therefore also counted without it."], "members": [{"member": "at neighbouring atoms of two dimers in one row (Ge–PH₂ and Ge–H)", "r²SCAN+rVV10": 0.83, "HSE06-D3(BJ)": 0.95, "rev-vdW-DF2": 0.79, "RPBE": 0.87}, {"member": "at the two atoms of one dimer (Ge–PH₂ and Ge–H)", "note": "Its own record lists a doubt. In one of its states a bare dimer is flat, and the methods disagree on what that costs.", "r²SCAN+rVV10": 1.21, "HSE06-D3(BJ)": 1.38, "rev-vdW-DF2": 1.36, "RPBE": 1.4}], "agreement": {"margin": 0.03, "all methods but RPBE": {"on_each_member's_sign": {"agree": 2, "disagree": 0}, "on_each_pair's_order": {"agree": 1, "disagree": 0}}, "all methods": {"on_each_member's_sign": {"agree": 2, "disagree": 0}, "on_each_pair's_order": {"agree": 1, "disagree": 0}}, "HSE06-D3(BJ) against r²SCAN+rVV10": {"on_each_member's_sign": {"agree": 2, "disagree": 0}, "on_each_pair's_order": {"agree": 1, "disagree": 0}, "mean_difference": 0.145, "mean_absolute_difference_as_percent_of_the_mean_size": 14.2, "mean_absolute_difference_in_changes_between_members_as_percent_of_their_mean_size": 13.2}, "rev-vdW-DF2 against r²SCAN+rVV10": {"on_each_member's_sign": {"agree": 2, "disagree": 0}, "on_each_pair's_order": {"agree": 1, "disagree": 0}, "mean_difference": 0.055, "mean_absolute_difference_as_percent_of_the_mean_size": 9.3, "mean_absolute_difference_in_changes_between_members_as_percent_of_their_mean_size": 50.0}, "RPBE against r²SCAN+rVV10": {"on_each_member's_sign": {"agree": 2, "disagree": 0}, "on_each_pair's_order": {"agree": 1, "disagree": 0}, "mean_difference": 0.115, "mean_absolute_difference_as_percent_of_the_mean_size": 11.3, "mean_absolute_difference_in_changes_between_members_as_percent_of_their_mean_size": 39.5}}}, {"quantity": "the reaction energy, in eV", "methods_and_checks": ["Plane-wave PAW DFT on slabs in the DFT code, with no zero-point terms. A learned potential proposed the structures, r²SCAN+rVV10 converged them, and any other method is a single point on those. This sort of step missed our check against measurements. Against a barrier that we estimated from the measured lifetime of SiH₃ on Si(001) and an assumed prefactor, with zero-point terms added and the lowest of our mechanisms, r²SCAN+rVV10 was 0.34 eV too low (36% of its size). On the same structures the error was 0.34 eV (37%) in HSE06-D3(BJ), 0.53 eV (56%) in rev-vdW-DF2, 0.40 eV (43%) in RPBE. RPBE has no dispersion term, so can put a state that dispersion binds, as it does a large adsorbed molecule, far too high. The methods' agreement is therefore also counted without it."], "members": [{"member": "at neighbouring atoms of two dimers in one row (Ge–PH₂ and Ge–H)", "r²SCAN+rVV10": -0.07, "HSE06-D3(BJ)": -0.04, "rev-vdW-DF2": -0.02, "RPBE": 0.1}, {"member": "at the two atoms of one dimer (Ge–PH₂ and Ge–H)", "note": "Its own record lists a doubt. In one of its states a bare dimer is flat, and the methods disagree on what that costs.", "r²SCAN+rVV10": 0.0, "HSE06-D3(BJ)": 0.02, "rev-vdW-DF2": 0.04, "RPBE": 0.18}], "agreement": {"margin": 0.03, "all methods but RPBE": {"on_each_member's_sign": {"agree": 0, "disagree": 0, "too_close_to_tell": 2}, "on_each_pair's_order": {"agree": 1, "disagree": 0}}, "all methods": {"on_each_member's_sign": {"agree": 0, "disagree": 1, "too_close_to_tell": 1}, "on_each_pair's_order": {"agree": 1, "disagree": 0}}, "HSE06-D3(BJ) against r²SCAN+rVV10": {"on_each_member's_sign": {"agree": 1, "disagree": 0, "too_close_to_tell": 1}, "on_each_pair's_order": {"agree": 1, "disagree": 0}, "mean_difference": 0.025, "mean_absolute_difference_as_percent_of_the_mean_size": 71.4, "mean_absolute_difference_in_changes_between_members_as_percent_of_their_mean_size": 14.3}, "rev-vdW-DF2 against r²SCAN+rVV10": {"on_each_member's_sign": {"agree": 0, "disagree": 0, "too_close_to_tell": 2}, "on_each_pair's_order": {"agree": 1, "disagree": 0}, "mean_difference": 0.045, "mean_absolute_difference_as_percent_of_the_mean_size": 128.6, "mean_absolute_difference_in_changes_between_members_as_percent_of_their_mean_size": 14.3}, "RPBE against r²SCAN+rVV10": {"on_each_member's_sign": {"agree": 0, "disagree": 1, "too_close_to_tell": 1}, "on_each_pair's_order": {"agree": 1, "disagree": 0}, "mean_difference": 0.175, "mean_absolute_difference_as_percent_of_the_mean_size": 500.0, "mean_absolute_difference_in_changes_between_members_as_percent_of_their_mean_size": 14.3}}}]}